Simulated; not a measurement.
{"formula": "Ca6Mg5Al2Si11O36", "space_group": "P1", "property": "band gap under pressure", "method": {"name": "r²SCAN, from cells of slightly less and more volume with the shape and atoms relaxed, at 0 K", "program": "dft", "known_error": "In our tests of r²SCAN on nine mostly stiff crystals without moments, the gap's dE/d ln V was on average 1.0 eV from the measured one and its dE/dP 7 meV per GPa, though a soft crystal's error per GPa can be many times that."}, "notes": ["The remaining notes are on the crystal's structure and ground state.", "The gap in r²SCAN is typically 20 to 30% too narrow, by our tests."], "structure": {"cell": {"a": 6.576, "b": 6.573, "c": 15.815, "alpha": 78.02, "beta": 78.24, "gamma": 84.58}, "sites": [["Ca", "1a", 0, 0, 0], ["Ca", "1a", 0.0065, 0.997, 0.6689], ["Ca", "1a", 0.6032, 0.3919, 0.5008], ["Ca", "1a", 0.6076, 0.39, 0.8351], ["Ca", "1a", 0.6089, 0.4003, 0.1651], ["Ca", "1a", 1.0034, 0.9996, 0.3335], ["Mg", "1a", 0.2135, 0.7877, 0.5003], ["Mg", "1a", 0.2137, 0.7908, 0.1664], ["Mg", "1a", 0.3958, 0.6062, 0.3334], ["Mg", "1a", 0.3984, 0.61, 0.9982], ["Mg", "1a", 0.3992, 0.6022, 0.6668], ["Al", "1a", 0.2228, 0.7878, 0.8329], ["Al", "1a", 0.6969, 0.8846, 0.8427], ["Si", "1a", 0.1117, 0.3157, 0.4943], ["Si", "1a", 0.1134, 0.3211, 0.1601], ["Si", "1a", 0.1172, 0.3125, 0.826], ["Si", "1a", 0.4985, 0.0779, 0.3399], ["Si", "1a", 0.4992, 0.0807, 0.0081], ["Si", "1a", 0.5047, 0.0759, 0.6759], ["Si", "1a", 0.684, 0.8888, 0.5067], ["Si", "1a", 0.6845, 0.8933, 0.1742], ["Si", "1a", 0.9245, 0.5046, 0.3275], ["Si", "1a", 0.927, 0.503, 0.6606], ["Si", "1a", 0.931, 0.5064, 0.9903], ["O", "1a", 0.1007, 0.671, 0.2974], ["O", "1a", 0.1042, 0.6686, 0.6311], ["O", "1a", 0.1081, 0.6751, 0.9569], ["O", "1a", 0.1911, 0.0862, 0.1901], ["O", "1a", 0.1955, 0.0828, 0.5248], ["O", "1a", 0.2011, 0.0752, 0.8541], ["O", "1a", 0.277, 0.4931, 0.464], ["O", "1a", 0.2771, 0.4969, 0.7992], ["O", "1a", 0.2797, 0.4974, 0.1301], ["O", "1a", 0.3325, 0.9013, 0.3694], ["O", "1a", 0.333, 0.9025, 0.0365], ["O", "1a", 0.3383, 0.8936, 0.7108], ["O", "1a", 0.4084, 0.312, 0.9775], ["O", "1a", 0.409, 0.3052, 0.6452], ["O", "1a", 0.417, 0.3111, 0.3082], ["O", "1a", 0.4866, 0.725, 0.8668], ["O", "1a", 0.5083, 0.7217, 0.5367], ["O", "1a", 0.5086, 0.7265, 0.2029], ["O", "1a", 0.6311, 0.0761, 0.0891], ["O", "1a", 0.6362, 0.0666, 0.4184], ["O", "1a", 0.6547, 0.0721, 0.7466], ["O", "1a", 0.6686, 0.0286, 0.5843], ["O", "1a", 0.6784, 0.0279, 0.2531], ["O", "1a", 0.683, 0.0357, 0.9249], ["O", "1a", 0.6911, 0.5853, 0.358], ["O", "1a", 0.6941, 0.5846, 0.6916], ["O", "1a", 0.6975, 0.5906, 0.017], ["O", "1a", 0.9162, 0.809, 0.1414], ["O", "1a", 0.9176, 0.8077, 0.4767], ["O", "1a", 0.9367, 0.3675, 0.2486], ["O", "1a", 0.9363, 0.3642, 0.5825], ["O", "1a", 0.9474, 0.3571, 0.9158], ["O", "1a", 0.9552, 0.8034, 0.8108], ["O", "1a", 0.9728, 0.3268, 0.4158], ["O", "1a", 0.9738, 0.3387, 0.0814], ["O", "1a", 0.9772, 0.3268, 0.749]], "relaxed_in": "r²SCAN", "starting_structure": "a calculated one from the Materials Project"}, "values": {"gap_slope_with_pressure_meV_per_GPa": 58.6, "gap_slope_with_log_volume_eV": -6.93, "least_direct_gap_slope_with_log_volume_eV": null, "hydrostatic_bulk_modulus_GPa": 118}, "ground_state": {"method": "r²SCAN", "program": "dft", "energy_above_hull_meV_per_atom": 5, "band_gap_eV": 5.84, "magnetic_order": "none"}, "notes_on_the_results": {"notes": ["With 2% less and more volume (steps of 0.02 in ln V), and the shape and atoms relaxed, the pressure changes by +2.51 and −2.22 GPa, which is a bulk modulus of 118 GPa. Each 1% of volume changes a by 0.35%, b by 0.38% and c by 0.35%, and the angles too.", "The r²SCAN gap changes by +139 meV when squeezed and by −138 meV when stretched, so dE/d ln V is −6.93 eV and dE/dP is 58.6 meV per GPa.", "The least direct gap is given no slope, since the cell folds the bands of a smaller one."]}, "run_times": {"this_property": ["r²SCAN relaxation in a fixed cell, 9 runs (60 atoms, 60 k-points): from 63 s (4 steps) to 4.7 min (5 steps) on 16 vCPUs, summing to 24 min.", "r²SCAN single point with band energies, 3 runs (60 atoms, 18 k-points, bands at 40 k-points): 26 to 75 s each on 16 vCPUs, summing to 2.9 min.", "Together these used 7.2 vCPU-hours."]}}